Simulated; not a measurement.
{"formula": "K2Co3S4", "space_group": "Fmmm", "property": "band gap", "method": {"name": "HSE06, without phonons or spin–orbit coupling", "program": "dft", "known_error": "In our tests on 44 magnetic insulators of 3d metals, HSE06 missed the measured gap, mostly an edge of absorption, by 0.7 eV on average, and was usually too wide."}, "notes": ["The least direct gap is taken within one spin.", "HSE06's band edges were sought on its k-mesh, at points where the ground state's bands lie at or near their edges, and where its own levels pointed to a narrower gap. So a place that symmetry doesn't fix is usually taken from those bands, and is only rough.", "HSE06 can open a false gap in a magnetic chalcogenide, pnictide or intermetallic compound of V, Cr, Fe, Co or Ni that is really a metal, or make a real gap far too wide: in one of our tests three times the measured one.", "Coordinates of k are in the reciprocal axes of the conventional cell.", "The remaining notes are on the crystal's structure and ground state.", "r²SCAN can choose the wrong magnetic order, or give one to a crystal that really has none."], "caution": "The crystal's structure or ground state is in some doubt; see the notes after the results.", "values": {"band_gap_eV": 2.41, "gap_type": "indirect", "valence_top_at": "near k = (0.72, 0, 0)", "conduction_bottom_at": "near k = (0.41, 0.02, 1)", "least_direct_gap_eV": 2.79, "least_direct_gap_at": "near k = (0.41, 0.02, 1)"}, "structure": {"cell": {"a": 5.678, "b": 9.705, "c": 13.4}, "sites": [["K", "8i", 0, 0, 0.3411], ["Co", "4a", 0, 0, 0], ["Co", "8e", 0.25, 0.25, 0], ["S", "16m", 0, 0.1668, 0.11]], "relaxed_in": "r²SCAN", "starting_structure": "a calculated one from the Alexandria database"}, "ground_state": {"method": "r²SCAN", "program": "dft", "energy_above_hull_meV_per_atom": 28, "band_gap_eV": 1.22, "magnetic_order": "ferromagnetic", "kind_of_order_is_decided_in_this_method": false}, "notes_on_the_results": {"notes": ["Both edges belong to the majority spin.", "The remaining notes are on the crystal's structure and ground state.", "The crystal lies 28 meV per atom above another structure of this formula, one built by analogy with a form of K₂Mn₃S₄, in space group P2/c.", "The magnetic order is undecided, since the lowest states are too close to rank with confidence.", "The gap depends on the order: in r²SCAN and on the same k-points, another state, with opposed spins and no net moment, has a gap that is 0.14 eV wider."]}, "run_times": {"this_property": ["HSE06 single point with band energies (9 atoms, 45 k-points, bands at 9 k-points, spin-polarised): 27 s on 16 vCPUs (Intel Xeon)."]}}